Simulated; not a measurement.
{"formula": "NiF3", "space_group": "R-3", "property": "shifts of the vibrations at Γ with pressure", "method": {"name": "harmonic modes at Γ, from force constants by displacements in r²SCAN+U, in cells with 2% less and more volume, with the shape and atoms relaxed, in the same magnetic order", "program": "The DFT code, with our own scripts for the modes and their slopes", "known_error": "We haven't tested a magnet's slopes against measurement, but in 14 insulators without moments, half of 62 measured slopes, all under 10 cm⁻¹ per GPa, were met within 0.4."}, "notes": ["A Grüneisen parameter is −d ln ν/d ln V, and a slope is that times the frequency over the bulk modulus, both at zero pressure and 0 K.", "In our tests, two codes' Grüneisen parameters differed by up to 0.15 for lines above 170 cm⁻¹, and mostly by up to 0.4 for those from 90 to 150, and none under 90 was compared. For a line near 90 cm⁻¹ that pressure softens fast, they were −5.9 and −4.4.", "Polar modes are taken at their transverse frequencies.", "The remaining notes are on the crystal's structure and ground state.", "In our tests on five chlorides and bromides, the gap in r²SCAN with a U was up to 1.5 eV too narrow. We have tested no fluoride, whose gap may be several eV too narrow.", "r²SCAN+U can choose the wrong magnetic order, or give one to a crystal that really has none."], "values": {"highest_mode_slope_cm-1_per_GPa": 6.2, "highest_mode_gruneisen_parameter": 0.52, "least_gruneisen_parameter_of_modes_from_50_cm-1": 0.31, "modes": [{"frequency_cm-1": 167, "symmetry": "Eg", "allowed_in": "Raman", "gruneisen_parameter": 2.6, "slope_cm-1_per_GPa": 8.2, "kinetic_energy_and_motion": "F 100%"}, {"frequency_cm-1": 218, "symmetry": "Eu", "allowed_in": "infrared", "gruneisen_parameter": 0.31, "slope_cm-1_per_GPa": 1.3, "kinetic_energy_and_motion": "F 74%, Ni 26%"}, {"frequency_cm-1": 222, "symmetry": "Au", "allowed_in": "infrared", "gruneisen_parameter": 0.64, "slope_cm-1_per_GPa": 2.7, "kinetic_energy_and_motion": "Ni 53%, F 47%"}, {"frequency_cm-1": 232, "symmetry": "Ag", "allowed_in": "Raman", "gruneisen_parameter": 2.07, "slope_cm-1_per_GPa": 9.1, "kinetic_energy_and_motion": "F 100%"}, {"frequency_cm-1": 275, "symmetry": "Eu", "allowed_in": "infrared", "gruneisen_parameter": 0.47, "slope_cm-1_per_GPa": 2.5, "kinetic_energy_and_motion": "Ni 55%, F 45%"}, {"frequency_cm-1": 314, "symmetry": "Ag", "allowed_in": "Raman", "gruneisen_parameter": 1.05, "slope_cm-1_per_GPa": 6.2, "kinetic_energy_and_motion": "F 100%"}, {"frequency_cm-1": 327, "symmetry": "Au", "allowed_in": "infrared", "gruneisen_parameter": 0.71, "slope_cm-1_per_GPa": 4.4, "kinetic_energy_and_motion": "F 83%, Ni 17%"}, {"frequency_cm-1": 342, "symmetry": "Eg", "allowed_in": "Raman", "gruneisen_parameter": 0.73, "slope_cm-1_per_GPa": 4.7, "kinetic_energy_and_motion": "F 100%"}, {"frequency_cm-1": 382, "symmetry": "Au", "allowed_in": "infrared", "gruneisen_parameter": 0.86, "slope_cm-1_per_GPa": 6.2, "kinetic_energy_and_motion": "F 61%, Ni 39%; stretches Ni–F"}, {"frequency_cm-1": 417, "symmetry": "Eu", "allowed_in": "infrared", "gruneisen_parameter": 0.7, "slope_cm-1_per_GPa": 5.5, "kinetic_energy_and_motion": "F 70%, Ni 30%"}, {"frequency_cm-1": 516, "symmetry": "Eg", "allowed_in": "Raman", "gruneisen_parameter": 0.54, "slope_cm-1_per_GPa": 5.3, "kinetic_energy_and_motion": "F 100%; stretches Ni–F"}, {"frequency_cm-1": 538, "symmetry": "Ag", "allowed_in": "Raman", "gruneisen_parameter": 0.6, "slope_cm-1_per_GPa": 6.1, "kinetic_energy_and_motion": "F 100%; stretches Ni–F"}, {"frequency_cm-1": 620, "symmetry": "Eu", "allowed_in": "infrared", "gruneisen_parameter": 0.47, "slope_cm-1_per_GPa": 5.5, "kinetic_energy_and_motion": "F 61%, Ni 39%; stretches Ni–F"}, {"frequency_cm-1": 620, "symmetry": "Au", "allowed_in": "infrared", "gruneisen_parameter": 0.52, "slope_cm-1_per_GPa": 6.2, "kinetic_energy_and_motion": "F 60%, Ni 40%; stretches Ni–F"}], "bulk_modulus_GPa": 53, "percent_change_of_axes_for_1_percent_of_volume": {"a": 0.49, "c": 0.03}}, "structure": {"cell": {"a": 4.781, "c": 12.999}, "sites": [["Ni", "3a", 0, 0, 0], ["Ni", "3b", 0, 0, 0.5], ["F", "18f", 0.0211, 0.3692, 0.2462]], "relaxed_in": "r²SCAN+U (U = 2.4 eV on Ni)", "starting_structure": "a calculated one from the Materials Project"}, "ground_state": {"method": "r²SCAN+U", "program": "dft", "energy_above_hull_meV_per_atom": 0, "magnetic_order": "ferromagnetic"}, "notes_on_the_results": {"notes": ["A separate calculation of its harmonic spectrum, by frozen waves, found no imaginary mode at its own wavevectors."]}, "run_times": {"this_property": ["r²SCAN+U relaxation in a fixed cell, 5 runs (8 atoms, 448 k-points, spin-polarised): from 9 s (1 step) to 16 s (5 steps) on 16 vCPUs (AMD EPYC), summing to 64 s.", "r²SCAN+U finite-difference Γ-point phonons with their ground state, 3 runs (8 atoms, 6×6×6 k-mesh, spin-polarised): 50 to 60 s each on 16 vCPUs (AMD EPYC), summing to 2.7 min.", "Together these used 60 vCPU-minutes."]}}